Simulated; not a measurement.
{"formula": "KHgAsO4", "space_group": "I-4", "property": "orbital make-up of the electronic states", "method": {"name": "r²SCAN, with Löwdin's projections of the states", "program": "our DFT code", "known_error": "In our tests on 61 crystals, our DFT code and VASP agreed within 0.05 eV on a centre and 1 point on a share nine times in ten, but another choice of orbitals often changes a share by 10 to 60% of itself, and typically moves a centre by 0.1 eV, or by 0.3 for an early metal's d and 0.7 for a metal's p."}, "notes": ["Our DFT code projects the states on free atoms' orbitals, made orthogonal by Löwdin's method, and our own script averages over energy, so counts and shares are approximate.", "A shell's centre is the mean energy of the middle 80% of its filled states, over all its element's atoms, and its marks are the means around their 10% and 90% points. Its count includes its share of the bonds, so a formally empty shell has one too.", "What a shell has below the lowest energy that is counted, as in the 2s bands of N, O and F, is left out, so its count can be short.", "Energies are from the valence-band top, and states are counted down to −12 eV, or −17 for K 3p, Hg 5d and As 4s. A shell may have gaps between its marks, so its centre is a mean and needn't be a level. Weight in a distant band can pull a mark far out, and the centre too.", "The shares of the highest filled and the lowest empty state are means over any states that are degenerate with them. Those within 0.3 eV can differ, since a flatter band nearby can outweigh that state.", "These states are calculated without spin–orbit coupling, which would split Hg 5d.", "The remaining notes are on the crystal's structure and ground state.", "The gap in r²SCAN is typically 20 to 30% too narrow, by our tests."], "caution": "Some of these results are doubtful; see the notes after them.", "values": {"filled_shells": {"K 3p": {"electrons_per_atom": 6.0, "centre_eV": -11.07, "lower_mark_eV": -11.1, "upper_mark_eV": -11.0}, "Hg 5d": {"electrons_per_atom": 9.9, "centre_eV": -4.46, "lower_mark_eV": -5.6, "upper_mark_eV": -1.9}, "As 4s": {"electrons_per_atom": 0.5, "centre_eV": -8.11, "lower_mark_eV": -8.3, "upper_mark_eV": -5.8}, "As 4p": {"electrons_per_atom": 1.2, "centre_eV": -4.13, "lower_mark_eV": -5.6, "upper_mark_eV": -2.2}, "O 2p": {"electrons_per_atom": 5.1, "centre_eV": -2.0, "lower_mark_eV": -5.8, "upper_mark_eV": -0.3}}, "shares_within_0.3_eV_of_the_valence_band_top_percent": {"O 2p": 86, "Hg 5d": 12, "the rest": 2}, "shares_within_0.3_eV_of_the_conduction_band_bottom_percent": {"O 2p": 23, "As 4s": 4, "the rest": 73}, "shares_of_the_highest_filled_state_percent": {"O 2p": 86, "Hg 5d": 12, "the rest": 2}, "shares_of_the_lowest_empty_state_percent": {"O 2p": 21, "As 4s": 4, "the rest": 74}}, "structure": {"cell": {"a": 5.939, "c": 7.732}, "sites": [["K", "2a", 0, 0, 0], ["Hg", "2b", 0, 0, 0.5], ["As", "2c", 0, 0.5, 0.25], ["O", "8g", 0.1408, 0.305, 0.3681]], "relaxed_in": "r²SCAN", "starting_structure": "a calculated one from the Alexandria database"}, "ground_state": {"method": "r²SCAN", "program": "our DFT code", "energy_above_hull_meV_per_atom": 40, "magnetic_order": "none"}, "notes_on_the_results": {"notes": ["The highest energy at which K 3p holds most of the states is −11.01 eV, and the next band begins 2.65 eV above that.", "The rest of the states lies in shells that aren't named, such as most elements' outer s, or in no orbital, as between the atoms. At the conduction-band bottom it is so large that the named shells are a poor description. Most metals' empty p shells aren't projected on, so their neighbours' counts and shares take in part of that weight.", "The remaining notes are on the crystal's structure and ground state.", "The crystal lies 40 meV per atom above another structure of this formula, one built by analogy with a form of AgHgAsO₄, in space group Fdd2."]}, "run_times": {"this_property": ["Our DFT code, r²SCAN single point with density of states (7 atoms, 6×6×6 k-mesh, 13×13×13 k-mesh for the density of states): 24 s on 16 vCPUs (Intel Xeon)."]}}